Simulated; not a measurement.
{"formula": "TaVPd14", "space_group": "P4/mmm", "property": "magnetic ground state among collinear orders", "method": {"name": "r²SCAN", "program": "dft", "known_error": "On metals of V to Ni other than oxides and halides in our tests, it told rightly whether a magnet has a net moment or is an antiferromagnet in 82 of 96, made strong magnets' net moments 14% too large on average, and gave moments to 13 of 22 that have no magnetic order. Its competing phases and elements may have used any of our builds. Put on one zero, their energies agreed within 0.13 meV per atom in nine of ten, but about one magnetic run in fifty ended in another state."}, "notes": ["The moments are spins alone, and a site's is that within a sphere whose radius is about 0.4 of its atom's shortest bond.", "The values with spin–orbit coupling rest on a further run, with no atom moved and the spins started along c. All the others leave it out.", "Plain r²SCAN's moments in the antiferromagnetic metals that we tested were about right where the measured ones are large, but 1 to 2 μB too high where those are about 2 μB or less. Plain r²SCAN also gives moments, small or large, to many metals that have no magnetic order."], "caution": "Some of these results are doubtful; see the notes after them.", "structure": {"cell": {"a": 5.536, "c": 7.788}, "sites": [["Ta", "1a", 0, 0, 0], ["V", "1c", 0.5, 0.5, 0], ["Pd", "1b", 0, 0, 0.5], ["Pd", "1d", 0.5, 0.5, 0.5], ["Pd", "2e", 0, 0.5, 0.5], ["Pd", "2f", 0, 0.5, 0], ["Pd", "8r", 0.2504, 0.2504, 0.2414]], "relaxed_in": "r²SCAN", "starting_structure": "a calculated one from the Alexandria database"}, "values": {"magnetic_order": "antiferromagnetic", "kind_of_order_is_decided_in_this_method": true, "net_moment_μB_per_formula_unit": 0.0, "site_moments_μB": {"V": [1.41, -1.41]}, "with_spin_orbit": {"sizes_of_spin_moments_μB": {"V": 1.4}}, "without_it_on_the_same_k_points": {"sizes_of_spin_moments_μB": {"V": 1.4}}, "list_of_orders": [{"order": "the ground state's order (spins opposed in all of the V–V pairs at 5.52 Å and all at 7.82 Å)", "energy_meV_per_magnetic_atom": -11.3}, {"order": "spins opposed in none of the V–V pairs at 5.52 Å and all at 7.82 Å", "energy_meV_per_magnetic_atom": -2.2}, {"order": "parallel spins", "energy_meV_per_magnetic_atom": 0}, {"order": "spins opposed in half of the V–V pairs at 5.52 Å and none at 7.82 Å", "energy_meV_per_magnetic_atom": 6.0}]}, "ground_state": {"method": "r²SCAN", "program": "dft", "energy_above_hull_meV_per_atom": 31}, "notes_on_the_results": {"notes": ["By their coarse meshes of k-points, the list's energies can be several meV off.", "Spins are opposed in all of the V–V pairs at 5.54 Å and in all at 7.79 Å. The spins form alternating (111) layers, 3.5 Å apart.", "This is the lowest state found from seven collinear starts. The list's distances and energies, per V, are from rougher runs with fewer k-points, on the structure relaxed from parallel spins. With the two compared states relaxed and with the full k-points, this state lies 8.8 meV per V below parallel spins. The list leaves out further states, from +7.9 up."]}}